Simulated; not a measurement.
{"formula": "Mn2FeSn", "space_group": "Imm2", "property": "magnetic moments under pressure", "method": {"name": "r²SCAN, from cells of slightly less and more volume with the shape and atoms relaxed, at 0 K", "program": "dft", "known_error": "In our tests of r²SCAN on three strongly magnetic metals, the net moment's fall with pressure was within 12% of the measured one in two of them, but three times too small in YFe₂, and in 29 crystals whose d ln m/d ln V was 1 or more, another meta-GGA found no magnetic order in half, and typically differed by a factor of two in the rest."}, "notes": ["r²SCAN can give V, Cr or Mn moments that are too large, or that the real metal lacks, and may then make it far too soft. In one test, on ten metals in which a third or more of the atoms were of those elements and had at least 1 μB, three bulk moduli were 24 to 43% below the measured ones, and the rest within 18%.", "The values leave out spin–orbit coupling.", "The remaining notes are on the crystal's structure and ground state.", "r²SCAN puts the magnetic metals Cr, Fe and Co too low in energy beside many of their compounds, so one that has been made can seem unstable, most of all where that element is among its competing phases.", "r²SCAN can give a metal moments that are too large, or that the real one lacks, and can choose the wrong order.", "r²SCAN's large moments on Mn made several metals' volumes over 5% too large in our tests."], "values": {"log_moment_slope_with_log_volume": 0.76, "hydrostatic_bulk_modulus_GPa": 90.6}, "structure": {"cell": {"a": 3.843, "b": 4.097, "c": 7.793}, "sites": [["Mn", "2a", 0, 0, 0], ["Mn", "2b", 0, 0.5, 0.2537], ["Fe", "2a", 0, 0, 0.5073], ["Sn", "2b", 0, 0.5, 0.7519]], "relaxed_in": "r²SCAN", "starting_structure": "a calculated one from the Alexandria database"}, "ground_state": {"method": "r²SCAN", "program": "dft", "energy_above_hull_meV_per_atom": 58, "magnetic_order": "antiferromagnetic"}, "notes_on_the_results": {"notes": ["With 2% less and more volume (steps of 0.02 in ln V), and the shape and atoms relaxed, in the same magnetic order, the pressure changes by +1.88 and −1.74 GPa, which is a bulk modulus of 90.6 GPa. Each 1% of volume changes a by 0.58%, b by 0.24% and c by 0.18%.", "The integral of the spin density's size, which is 2.66 μB per atom, changes by −1.55% when squeezed and by +1.50% when stretched, so d ln m/d ln V is 0.76.", "The remaining notes are on the crystal's structure and ground state.", "The crystal's relaxation began in space group F-43m with 4 atoms in the primitive cell, and didn't keep that symmetry."]}, "run_times": {"this_property": ["r²SCAN relaxation in a fixed cell, 8 runs (8 atoms, 720 k-points, spin-polarised): from 16 s (1 step) to 26 s (2 steps) on 16 vCPUs, summing to 2.7 min."]}}